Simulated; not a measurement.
{"formula": "MgO", "space_group": "Fm-3m", "property": "barrier to an ion's migration", "of": {"ion": "Mg", "charge": 2, "mechanism": "vacancy", "path": "the easiest"}, "method": {"name": "r²SCAN in a supercell, on paths from nudged elastic bands in the learned potential PET-MAD", "program": "The DFT code, with UPET 0.3.1 and ASE 3.30 for the paths", "known_error": "For doubly charged ions in crystals without moments we have compared only four barriers with measurements, which plain r²SCAN missed by 0.1 to 0.3 eV, three of them too low."}, "notes": ["The barrier is the least energy, above the lowest form of one isolated vacancy, at which the hops that were found join into an endless path. The energy to make the vacancy, its binding to other defects, and zero-point motion are left out.", "The supercell has 54 atoms and repeats every 8.9 Å, with the crystal's lattice held. The vacancy is made by removing Mg²⁺, against a uniform background charge, so no polaron goes with it.", "The potential's own values, the neighbours at the saddle and the size corrections come from structures that the learned potential PET-MAD relaxed and DFT didn't. The potential was trained on r²SCAN, and has no notion of charge.", "Each energy has its own size correction, for the strain between the defect and its periodic copies, which the potential finds in a cell of 324 atoms. By a sum over point charges, the charge's interaction with its copies makes the barrier too high by about 1.1 eV divided by the static permittivity, which wasn't calculated.", "Fixed settings of the search for hops, unless a run says otherwise: BFGS relaxes the defect's forms to 0.015 eV/Å or for 150 steps, whichever comes first. A band starts with 5 to 9 images between its ends, and has springs of 1 eV/Å² and the improved tangent. FIRE moves it to 0.3 eV/Å or for 25 steps, and then, with its top image climbing and looser limits for the others, to 0.04 eV/Å or for 80 steps. A band that passes a resting place is split there. A top image that hasn't settled is then moved on its own, by BFGS. A hop is given up if its ends relax to other places, if over 0.12 eV/Å is left on its top image, or if an atom jumps over 2.2 Å between images. In a larger cell BFGS relaxes each form and saddle to 0.01 eV/Å or for 110 steps, with a saddle kept from moving along its band. Any band still running 120 minutes into the search is stopped, and so is any relaxation at 180 minutes.", "Fixed settings of DFT's correction of a hop: it takes up to 10 quasi-Newton steps, which start from the potential's force constants and move no atom over 0.2 Å. They end once the next is predicted to change the energy by under 0.02 eV, or 0.06 after the last that is allowed, and that change is added. A saddle whose first forces reach 0.15 eV/Å (rms) is also tested by a step off it.", "The remaining notes are on the crystal's structure and ground state.", "The gap in r²SCAN is typically 20 to 30% too narrow, by our tests."], "caution": "Some of these results are doubtful; see the notes after them.", "values": {"barrier_eV": 2.19, "path_crosses_the_crystal": "in all three directions", "hops_calculated_in_DFT": [{"between": "two Mg sites", "length_Å": 2.97, "direction": "along ⟨110⟩", "saddle_above_the_lowest_form_eV": 2.19}], "neighbours_of_the_moving_ion": {"at_the_limiting_saddle": "2 O at 1.79 Å, 4 more O at 2.50 to 2.53 Å and 4 Mg at 2.66 Å", "nearest_other_atom_there": "Mg at 3.36 Å", "nearest_O_there_had_they_not_moved": "1.49 Å", "nearest_O_when_it_is_on_its_lattice_site": "6 at 2.10 Å"}, "size_correction_in_the_barrier_eV": -0.01, "by_the_learned_potential_alone": {"barrier_eV": 2.11, "energies_along_the_limiting_hop_without_size_correction_eV": [0.0, 0.52, 1.55, 2.12, 1.63, 0.57, 0.0], "limiting_hop_bows_by_Å": 0.0}}, "structure": {"cell": {"a": 4.204}, "sites": [["Mg", "4a", 0, 0, 0], ["O", "4b", 0.5, 0.5, 0.5]], "relaxed_in": "r²SCAN", "starting_structure": "a measured one from the Crystallography Open Database"}, "ground_state": {"method": "r²SCAN", "program": "dft", "energy_above_hull_meV_per_atom": 0, "magnetic_order": "none"}, "notes_on_the_results": {"notes": ["For the vacancy and the saddle, DFT's energy is that of a structure which the potential relaxed and DFT didn't, since DFT's forces on it were already small.", "On the potential's vacancy and saddle, r²SCAN found forces of 0.07 eV/Å (rms), so small that the energy to be gained by relaxing was only estimated.", "In the supercell the potential has 2.12 eV for the saddle that limits its own easiest path, and on the same structures, with no atom moved, a second potential, PET-OMat, has 1.84 eV.", "The search follows a limited number of forms and hops, and can miss a lower path. Of 2 candidate hops, 1 was followed to a saddle.", "The remaining notes are on the crystal's structure and ground state.", "Learned potentials relaxed some other structures of this formula and put them higher, and DFT didn't calculate them, so one may still be lower."]}, "run_times": {"this_property": ["The learned potential PET-MAD, relaxations and nudged elastic bands for a vacancy's hops (53 atoms, at least 1 path, minima and saddles relaxed again with 323 atoms): 71 s on 16 vCPUs (AMD EPYC).", "The learned potential PET-MAD, finite-difference Hessian to precondition DFT's steps, 2 runs (53 atoms): 64 to 76 s each on 4 vCPUs (AMD EPYC).", "r²SCAN single point, 2 runs (53 atoms, 1 k-point, charged cell): 12 to 13 s each on 4 vCPUs (Intel Xeon).", "Together these used 30 vCPU-minutes."]}}